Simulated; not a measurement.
{"fragment": "CH3NC(CH3)(O)NCH3", "formula": "C4H9N2O", "face": "Cu(111)", "about": "Part of a network of reactions for the thermal atomic layer deposition of Cu on itself. The slab was cut from the crystal at rev-vdW-DF2's lattice (a = 3.608 Å), and is 6.2 Å thick, with its lowest 50% of atoms held. In rev-vdW-DF2's tests of this slab with Cl, CO and an adatom, a finer k-mesh than the energies' moved an energy of adsorption by up to 0.02 eV (1.4%), a wider cell (where the site was the same) by 0.03 eV (2.2%), and more held layers by 0.04 eV (3.0%), where the percentages are of those energies' mean size.", "method": "Plane-wave PAW DFT. rev-vdW-DF2 made the structures and vibrations, from starts that learned potentials proposed, and r²SCAN+rVV10, optB88-vdW and RPBE are single points on those structures. optB88-vdW is close kin to rev-vdW-DF2, so their agreement shows little, and RPBE has no dispersion, so it binds large fragments too weakly. A star marks what is adsorbed. Each fragment is alone in its cell on a clean face, where a film that grows is crowded and rough. Energies are electronic, with no zero-point energy unless they say so. The slab is Cu64, with its lowest 32 atoms held, in a cell of 0.90 nm² by 22.5 Å, with a dipole correction. Its k-mesh is 2×2 shifted for structures and 4×4 shifted for energies, which are extrapolated from a Gaussian smearing of 0.2 eV. Each energy had a search for lower electronic states. rev-vdW-DF2's also tested for a magnet, and the other methods have spin only where it found one. Free molecules and solids were relaxed in rev-vdW-DF2 too, in cells and meshes of their own, and each method has one cutoff for them and the slab. Atoms count as bonded within 1.22 times the sum of their covalent radii plus 0.1 Å, and hollows of different stacking aren't told apart. Wavenumbers are with the slab held still, so by the reduced mass the stretch of a bond to one of its atoms is too low, by up to about half where that atom is much the lighter.", "search": "The learned potential PET-MAD relaxed 112 starts, which were made by docking it at random sites. It then tried 96 changes to the lowest. Another learned potential relaxed 144 more starts. DFT relaxed 5 of the proposed structures.", "known_errors": ["Against 9 binding energies of H, O and small molecules on Ru, Rh and Ir, derived from measurements, the mean absolute error was 0.33 eV (29% of the mean size) in rev-vdW-DF2, 0.49 (43%) in r²SCAN+rVV10, 0.33 (29%) in optB88-vdW and 0.29 (25%) in RPBE. In rev-vdW-DF2, all of them were too strong. RPBE's error is mostly that of NH₃ and two alkanes, which it binds too weakly or not at all. In rev-vdW-DF2, 7 differences between them of over 0.2 eV (0.61 on average) were 25% off, and 100% had the right sign. So rev-vdW-DF2 missed our pass mark (0.2 eV and 25%, with differences under 50% off and 85% right in sign). Trends between faces are barely tested. No measured case had a halogen, a precursor or a large ligand, or was on Mo or a compound.", "A random 75 early fragments were searched again, about three times as hard and from another seed. In rev-vdW-DF2 that found a state over 0.1 eV lower (3% of a mean formation energy) in 6 of them, by at most 0.8 eV. The larger ones among them had had about 50 to 65 starts on PET-MAD, where later ones have 112."], "first_starts_that_became_something_else_on_PET-MAD": {"cyclo[C(CH3)(O)N(CH3)N(CH3)]*": 23, "CH3NN(CH3)C(CH3)O*": 4, "CH3NC(CH3)O* + CH3N*": 3, "cyclo[C(CH3)(NCH3)N(CH3)O]*": 2, "others": 1}, "formation_energy_eV": {"reaction": "4 CH4(g) + 2 NH3(g) + H2O(g) → CH3NC(CH3)(O)NCH3* + 7.5 H2(g)", "rev-vdW-DF2": 5.62, "r²SCAN+rVV10": 5.83, "optB88-vdW": 5.43, "RPBE": 8.26, "range": "2.83 eV, 45% of their mean size (0.40 eV without RPBE)", "signs": "agree"}, "in_rev-vdW-DF2": {"bonded": "N to 2 Cu (×2); O to 1 Cu", "bonds_to_the_slab_Å": {"N5–Cu(s)": [1.99, 2.09], "O11–Cu(s)": [1.88], "N12–Cu(s)": [2.0, 2.08]}, "own_bonds_Å": {"C1–N5": 1.47, "N5–C6": 1.52, "C6–C7": 1.53, "C6–O11": 1.36, "C6–N12": 1.52, "N12–C13": 1.46}, "bader_charge_e": -1.15, "bader_charges_e": {"C1": 0.32, "N5": -0.94, "C6": 1.09, "C7": 0.02, "O11": -1.07, "N12": -0.94, "C13": 0.32}, "work_function_eV": {"clean": 5.02, "with_it": 4.26}, "d_band_centre_of_the_bonded_atoms_when_clean_eV": -2.44, "largest_move_of_a_slab_atom_Å": 0.28, "wavenumbers_cm-1": "87 96 108 168 177 213 222 258 276 289 295 346 355 418 460 540 555 584 685 697 917 1012 1042 1050 1053 1060 1064 1100 1112 1203 1341 1373 1386 1399 1405 1413 1430 1442 1446 2869 2874 2926 2931 2940 2944 2965 3036 3043", "poses_and_their_eV_above_it_on_the_structures_mesh": [["N to 2 Cu (×2); O to 1 Cu", 0.0], ["N to 2 Cu (×2); O to 3 Cu", 0.13], ["N to 2 Cu; O to 2 Cu; N to 1 Cu", 0.14], ["N to 2 Cu (×2); O to 2 Cu", 0.2], ["N to 2 Cu (×2); O to 3 Cu", 0.22]], "structure_Å": "C1 0.00 0.00 2.71; H2 -0.53 -0.48 3.55; H3 0.58 -0.79 2.19; H4 0.72 0.73 3.12; N5 -0.95 0.61 1.77; C6 -1.74 1.78 2.32; C7 -1.88 1.77 3.85; H8 -0.93 1.78 4.39; H9 -2.47 2.65 4.14; H10 -2.45 0.88 4.13; O11 -3.00 1.78 1.80; N12 -0.95 2.97 1.78; C13 -0.05 3.62 2.73; H14 -0.62 4.11 3.54; H15 0.52 4.41 2.22; H16 0.68 2.93 3.19; Cu(s) -1.52 -0.41 0.16; Cu(s) -0.14 1.80 0.26; Cu(s) -2.95 1.81 -0.08; Cu(s) -1.53 3.99 0.17"}, "run_times": ["a search for a fragment's poses with the learned potential PET-MAD (80 atoms): 913 s on 16 vCPUs (Intel Xeon).", "relaxations with a learned potential, and not DFT (80 atoms): 29 s on one shared H100.", "rev-vdW-DF2 relaxation of a slab, 6 runs (64 to 80 atoms): 33 to 175 s each on 16 vCPUs (AMD EPYC).", "rev-vdW-DF2 single point on a slab, with a search for lower electronic states, 3 runs (64 to 80 atoms): 61 to 339 s each on 16 vCPUs (AMD EPYC, Intel Xeon).", "r²SCAN+rVV10 single point on a slab, with a search for lower electronic states, 2 runs (64 to 80 atoms): 141 to 156 s each on 16 vCPUs (AMD EPYC).", "optB88-vdW single point on a slab, with a search for lower electronic states, 2 runs (64 to 80 atoms): 51 to 75 s each on 16 vCPUs (AMD EPYC, Intel Xeon).", "RPBE single point on a slab, with a search for lower electronic states, 2 runs (64 to 80 atoms): 42 to 71 s each on 16 vCPUs (AMD EPYC).", "rev-vdW-DF2 force constants of an adsorbate by finite differences in the DFT code, 3 runs (80 atoms): 454 to 817 s each on 16 vCPUs (AMD EPYC, Intel Xeon)."]}